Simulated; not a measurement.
{"material": "ZnO with Ga on 4.17% of the cation sites and compensating vacancies on 2.08% of the cation sites, stress-free", "wanted": "its permittivity, stiffness and piezoelectric constants", "series": ["ZnO with 2 X on cation sites and 1 cation vacancy, in a cell of 48 formula units, stress-free: the element X changes", "ZnO with 2n Ga on cation sites and n cation vacancies, in a cell of 48 formula units, stress-free: the number n changes"], "method": "Plane-wave PAW DFT in our DFT code, at 0 K, in a neutral periodic cell of 48 formula units, Zn45Ga2O48, with a smooth cutoff centred at 570 eV (510 in HSE06). Structures were searched with the learned potential PET-MAD, and relaxed on the forces of r²SCAN+rVV10. The cations are in one fixed quasi-random arrangement. Vacancies and guest anions are on the lowest sites that a search of the stress-free phase found. The cell's a and c are relaxed, and it keeps its hexagonal shape. Values in r²SCAN, PBEsol, LDA and HSE06 are each relaxed again in that functional, on its own lattice. Gaps are between the last filled and the first empty level on four k-points that include Γ, after a search for lower electronic states. Optical permittivities and Born charges are by perturbation theory, on k-points that our DFT code refines. The ions' harmonic response, the stiffness and the Berry phases are by finite differences on a shifted 2×2×2 k-mesh, and in HSE06 on those four points.", "definitions": "Permittivities are relative and at fixed strain, stiffnesses are at fixed field, and piezoelectric constants are the proper ones. All are those of one domain, with no part from moving walls, hopping defects or a change of phase. Axis 3 is c, from a cation to the anion that it bonds along c, and the tensors are averaged about it. d33f = e33/C33 and e31f = e31 − e33·C13/C33 are a clamped film's, kt² = e33²/(e33² + ε₀·ε33·C33), and the sound speed is the longitudinal one at open circuit. The effective polar frequency is that at which one vibration with all the Born charges' strength would give the ions' part of the permittivity. The shifts are means along axis 3, for a field or a strain along it, and linearity is tested only there. Coordinations are Hoppe's effective ones.", "known_errors": ["Mean errors of r²SCAN+rVV10 against measurements at room temperature, with marks that were set beforehand: undoped wurtzites' stiffness, 5% on 15 values (mark 10%); undoped wurtzites' piezoelectric constants, 17% on 6 values (mark 20%); undoped wurtzites' static permittivity, 8% on 5 values (mark 15%); d33 in wurtzite alloys other than AlScN, 57% on 4 values (mark 30%), which misses; their gain in d33, 37% on 6 changes with doping (mark 50%); wurtzites' optical permittivity, 12% on 11 values (mark 10%) and 37% on 5 changes with doping (mark 50%), which misses.", "For ZnO and its alloys alone, the sizes were off by these amounts: static permittivity +12 to +18% (2 values); constants e +9 to +43% (3 values); constants d +71 to +122% (2 values); stiffness −19 to +14% (5 values); optical permittivity +13 to +20% (7 values).", "Most alloys' measured values are films' or resonators', and laboratories differ by up to about half, so that error may not all be the method's. Strained films, GaN's piezoelectric constants and hosts other than AlN, GaN and ZnO weren't checked against measurements.", "Against denser k-meshes, in three alloys, the semilocal permittivities, stiffnesses and e33 moved by 0.2% at most, and the shears' e by under 2%.", "In 8 polar cells VASP, along our DFT code's patterns of shifts, differed on average by 12.6% in the ions' part of ε33, 1.2% in e33 and 0.3% in C33.", "In 12 nitride alloys, the standard deviation between two or three quasi-random arrangements was 0 to 8% in e33, 1 to 12% in d33f and 0 to 5% in ε33."], "phases": {"wurtzite": {"static_permittivity_33": {"r²SCAN+rVV10": 10.14, "r²SCAN": 10.34, "PBEsol": 11.45, "LDA": 10.7, "HSE06": 10.02}, "static_permittivity_11": {"r²SCAN+rVV10": 8.74, "r²SCAN": 8.81, "PBEsol": 9.97, "LDA": 9.36, "HSE06": 8.14}, "optical_permittivity_33": {"r²SCAN+rVV10": 4.37, "r²SCAN": 4.32, "PBEsol": 5.19, "LDA": 5.01, "HSE06": 3.73}, "optical_permittivity_11": {"r²SCAN+rVV10": 4.32, "r²SCAN": 4.26, "PBEsol": 5.15, "LDA": 4.96, "HSE06": 3.68}, "e33_C_per_m2": {"r²SCAN+rVV10": 1.31, "r²SCAN": 1.24, "PBEsol": 1.21, "LDA": 1.28, "HSE06": 1.15}, "e31_C_per_m2": {"r²SCAN+rVV10": -0.75, "r²SCAN": -0.71, "PBEsol": -0.72, "LDA": -0.77, "HSE06": -0.65}, "e15_C_per_m2": {"r²SCAN+rVV10": -0.51, "r²SCAN": -0.48, "PBEsol": -0.47, "LDA": -0.51, "HSE06": -0.42}, "d33_pm_per_V": {"r²SCAN+rVV10": 13.6, "r²SCAN": 12.4, "PBEsol": 12.5, "LDA": 12.4, "HSE06": 10.7}, "d31_pm_per_V": {"r²SCAN+rVV10": -6.9, "r²SCAN": -6.3, "PBEsol": -6.5, "LDA": -6.5, "HSE06": -5.4}, "d15_pm_per_V": {"r²SCAN+rVV10": -14.2, "r²SCAN": -12.8, "PBEsol": -13.4, "LDA": -13.8, "HSE06": -9.9}, "d33f_pm_per_V": {"r²SCAN+rVV10": 6.29, "r²SCAN": 6.0, "PBEsol": 5.98, "LDA": 5.74, "HSE06": 5.59}, "e31f_C_per_m2": {"r²SCAN+rVV10": -1.44, "r²SCAN": -1.34, "PBEsol": -1.33, "LDA": -1.42, "HSE06": -1.2}, "thickness_coupling_kt2_percent": {"r²SCAN+rVV10": 8.4, "r²SCAN": 7.5, "PBEsol": 6.7, "LDA": 7.2, "HSE06": 6.8}, "C33_GPa": {"r²SCAN+rVV10": 208, "r²SCAN": 207, "PBEsol": 202, "LDA": 222, "HSE06": 206}, "C11_GPa": {"r²SCAN+rVV10": 200, "r²SCAN": 199, "PBEsol": 191, "LDA": 208, "HSE06": 203}, "C12_GPa": {"r²SCAN+rVV10": 124, "r²SCAN": 120, "PBEsol": 115, "LDA": 128, "HSE06": 113}, "C13_GPa": {"r²SCAN+rVV10": 110, "r²SCAN": 105, "PBEsol": 101, "LDA": 114, "HSE06": 98}, "C44_GPa": {"r²SCAN+rVV10": 36, "r²SCAN": 37, "PBEsol": 35, "LDA": 37, "HSE06": 42}, "sound_speed_along_c_km_per_s": {"r²SCAN+rVV10": 6.31, "r²SCAN": 6.3, "PBEsol": 6.19, "LDA": 6.38, "HSE06": 6.29}, "gap_eV": {"r²SCAN+rVV10": 1.11, "r²SCAN": 1.15, "PBEsol": 0.62, "LDA": 0.72, "HSE06": 2.36}, "lattice_constants_A": {"r²SCAN+rVV10": [3.226, 5.187], "r²SCAN": [3.236, 5.204], "PBEsol": [3.23, 5.206], "LDA": [3.189, 5.146], "HSE06": [3.251, 5.215]}, "what_explains_them_in_r²SCAN+rVV10": {"c_over_a": 1.608, "mean_u": 0.3814, "least_and_most_buckling_of_a_column_A": [0.38, 0.68], "volume_per_cation_site_A3": 23.37, "density_g_per_cm3": 5.697, "by_element": {"Zn": {"coordination": 4.0, "bond_A": 1.965, "bader_charge_e": 1.29, "born_charge_11_33_e": [2.08, 2.13], "shift_against_O_pm_per_MV_per_cm": 0.37, "shift_against_O_pm_per_percent_of_strain": 1.39}, "Ga": {"coordination": 4.0, "bond_A": 1.858, "bader_charge_e": 1.91, "born_charge_11_33_e": [2.76, 2.83], "shift_against_O_pm_per_MV_per_cm": 0.37, "shift_against_O_pm_per_percent_of_strain": 0.69}, "O": {"coordination": 3.9, "bond_A": 1.959, "bader_charge_e": -1.29, "born_charge_11_33_e": [-2.07, -2.11]}}, "vacancies'_and_guest_anions'_sites": [{"what": "cation vacancy", "bonded_sites": ["O", "O", "O", "O"], "nearest_dopant_A": 3.2}], "effective_polar_frequency_11_33_per_cm": [400, 357], "ions'_part_of_the_permittivity_33": {"linear": 5.77, "between fields of ±1 MV/cm": 5.78}, "with_the_ions_clamped": {"e33_C_per_m2": -0.66, "C33_GPa": 310}, "ions'_part_of_e33_C_per_m2": {"linear": 1.97, "between strains of ±0.5%": 1.97}}}}, "changes": {"from": "ZnO, stress-free", "the wurtzite phase's static permittivity along c": {"r²SCAN+rVV10": 0.62, "r²SCAN": 0.69, "PBEsol": 0.59, "LDA": 0.59, "HSE06": 0.98, "methods_agree_on_the_sign": "yes"}, "the wurtzite phase's e33, in C/m²": {"r²SCAN+rVV10": -0.02, "r²SCAN": -0.02, "PBEsol": -0.04, "LDA": -0.04, "HSE06": -0.01, "methods_agree_on_the_sign": "too close to tell"}, "the wurtzite phase's d33 with its plane clamped, in pm/V": {"r²SCAN+rVV10": 0.34, "r²SCAN": 0.29, "PBEsol": 0.23, "LDA": 0.23, "HSE06": 0.29, "methods_agree_on_the_sign": "yes"}, "the wurtzite phase's thickness coupling kt², in %": {"r²SCAN+rVV10": -0.2, "r²SCAN": -0.3, "PBEsol": -0.2, "LDA": -0.3, "HSE06": -0.3, "methods_agree_on_the_sign": "yes"}, "the wurtzite phase's C33, in GPa": {"r²SCAN+rVV10": -15, "r²SCAN": -14, "PBEsol": -15, "LDA": -17, "HSE06": -13, "methods_agree_on_the_sign": "yes"}}, "r²SCAN+rVV10_structure_of_the_wurtzite_phase": {"cell_A": [[9.678, 0.0, 0.0], [0.0, 11.175, 0.0], [0.0, 0.0, 10.374]], "fractional_positions": {"Zn": "0.0005 0.9995 0.0012; 0.1664 0.2503 0.0019; 0.9989 0.1673 0.2508; 0.1680 0.4183 0.2516; 0.9977 0.0002 0.5022; 0.1631 0.2517 0.5019; 0.9991 0.1662 0.7526; 0.1658 0.4167 0.7497; 0.0004 0.5004 0.0005; 0.1673 0.7501 0.9988; 0.0023 0.6671 0.2530; 0.1668 0.9162 0.2505; 0.0010 0.5033 0.4985; 0.1737 0.7477 0.5008; 0.9999 0.6667 0.7491; 0.1663 0.9157 0.7505; 0.3336 0.9999 0.0020; 0.4999 0.2492 0.0011; 0.3336 0.1657 0.2504; 0.4978 0.4166 0.2508; 0.5016 0.2491 0.5007; 0.3329 0.1686 0.7517; 0.4998 0.4171 0.7491; 0.3328 0.4996 0.9981; 0.5001 0.7498 0.9864; 0.3352 0.6671 0.2521; 0.5002 0.9125 0.2532; 0.3354 0.5049 0.4995; 0.3346 0.6664 0.7448; 0.5021 0.9149 0.7466; 0.6662 0.0000 0.0007; 0.8332 0.2502 0.0010; 0.6667 0.1646 0.2523; 0.8339 0.4173 0.2528; 0.6657 0.9979 0.5013; 0.8336 0.2512 0.5015; 0.6672 0.1675 0.7513; 0.8338 0.4175 0.7495; 0.6665 0.4990 0.9965; 0.8337 0.7494 0.9969; 0.8324 0.9164 0.2508; 0.6637 0.5024 0.4992; 0.8286 0.7492 0.5009; 0.6640 0.6669 0.7455; 0.8325 0.9158 0.7508", "Ga": "0.3356 0.9994 0.4996; 0.6659 0.6665 0.2501", "O": "0.9995 0.9989 0.1922; 0.1672 0.2496 0.1925; 0.9994 0.1656 0.4406; 0.1665 0.4152 0.4409; 0.0000 0.9998 0.6914; 0.1656 0.2487 0.6914; 0.0000 0.1662 0.9427; 0.1655 0.4155 0.9401; 0.9996 0.5010 0.1908; 0.1661 0.7516 0.1890; 0.0005 0.6711 0.4412; 0.1743 0.9229 0.4444; 0.0000 0.5003 0.6893; 0.1654 0.7510 0.6905; 0.0003 0.6668 0.9401; 0.1673 0.9179 0.9395; 0.3336 0.9986 0.1917; 0.5002 0.2495 0.1919; 0.3301 0.1605 0.4446; 0.4992 0.4138 0.4397; 0.3324 0.0018 0.6805; 0.4996 0.2491 0.6904; 0.3327 0.1663 0.9406; 0.5003 0.4151 0.9401; 0.3341 0.4995 0.1875; 0.5101 0.7456 0.1861; 0.3241 0.6619 0.4334; 0.4932 0.9360 0.4372; 0.3323 0.4977 0.6903; 0.4993 0.7505 0.7128; 0.3308 0.6653 0.9408; 0.4992 0.9200 0.9405; 0.6662 0.9983 0.1908; 0.8318 0.2513 0.1913; 0.6683 0.1670 0.4415; 0.8341 0.4168 0.4412; 0.6678 0.0017 0.6911; 0.8340 0.2502 0.6917; 0.6669 0.1669 0.9415; 0.8339 0.4164 0.9406; 0.6659 0.5070 0.1905; 0.8260 0.7459 0.1906; 0.6810 0.6590 0.4236; 0.8336 0.9167 0.4402; 0.6670 0.4988 0.6887; 0.8333 0.7500 0.6900; 0.6696 0.6646 0.9408; 0.8338 0.9166 0.9416"}}, "run_times": ["one phase's search with PET-MAD, and its r²SCAN+rVV10 relaxations in our DFT code, 2 runs (95 atoms): 320 to 997 s each on 8 vCPUs (Intel Xeon).", "r²SCAN+rVV10 relaxations and responses to fields and strains, for 1 phase, in our DFT code (95 atoms): 4,805 s on 16 vCPUs (AMD EPYC).", "the phases relaxed again in r²SCAN, in our DFT code, with steps from PET-MAD (95 atoms): 60 s on 8 vCPUs (AMD EPYC).", "r²SCAN relaxations and responses to fields and strains, for 1 phase, in our DFT code (95 atoms): 3,214 s on 16 vCPUs (AMD EPYC).", "the phases relaxed again in PBEsol, in our DFT code, with steps from PET-MAD (95 atoms): 36 s on 8 vCPUs (Intel Xeon).", "PBEsol relaxations and responses to fields and strains, for 1 phase, in our DFT code (95 atoms): 3,077 s on 16 vCPUs (Intel Xeon).", "the phases relaxed again in LDA, in our DFT code, with steps from PET-MAD (95 atoms): 133 s on 8 vCPUs (Intel Xeon).", "LDA relaxations and responses to fields and strains, for 1 phase, in our DFT code (95 atoms): 9,811 s on 16 vCPUs (Intel Xeon Platinum 8259CL).", "HSE06 relaxations and responses to fields and strains, for 1 phase, in our DFT code (95 atoms): 14,889 s on 16 vCPUs (Intel Xeon)."]}